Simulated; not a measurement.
{"material": "A free film of rock salt (Fm-3m) MgO with (110) faces, 10 layers of cations thick, at its crystal's own lattice, bare", "series": ["A free film of a compound in the phase rock salt (Fm-3m) with (110) faces, 10 layers of cations thick, at its crystal's own lattice, bare. What changes is the compound.", "A free film of MgO, about 1.5 nm thick, at its crystal's own lattice, bare. What changes is the phase and its face.", "A free film of rock salt (Fm-3m) MgO with (110) faces, at its crystal's own lattice, bare. What changes is the thickness.", "A free film of rock salt (Fm-3m) MgO with (110) faces, 10 layers of cations thick, bare. What changes is the strain."], "method": "Plane-wave PAW DFT in VASP 6.6.1, with static nuclei and a 600 eV cutoff, on a neutral periodic film of Mg10O10 with 14 Å of vacuum and a dipole correction. It was cut from the crystal's r²SCAN+rVV10 structure (indexed on a cell of 4.187, 4.187 and 4.187 Å at 90.0°, 90.0° and 90.0°), with a face of 2.961 × 4.187 Å at 90.0°. Energies are on a 5×2 k-mesh that is shifted off Γ. Levels are on a 6×4 one with Γ, which can miss a band's edge, and so are HSE06's energies, as differences from r²SCAN+rVV10's. One-shot HSE06 is HSE06's energy and levels on r²SCAN+rVV10's orbitals, without self-consistency. There is no vibrational energy, substrate or electrode. The learned potential PET-MAD, with an electrostatic term of ours, relaxed 124 arrangements of a face on 1 cut between the layers of cations, with the inside held, and then 10 whole films. With its steps, r²SCAN+rVV10 relaxed 1 structure. No larger cell was searched, and no other phase unless the film fell into it. Every atom was free, with no symmetry. The other functionals' values are single points on that structure and on its crystal's. Quantum ESPRESSO's are from its version 7.5, on PseudoDojo's norm-conserving files at 90 Ry. By our own marks, a film keeps its phase if at most a twentieth of its middle layers' bonds break, as few are new, and as vectors they lie within 0.35 Å of the crystal's on average. A bond that moves by over 1.2 Å counts as broken.", "known_errors": ["r²SCAN+rVV10's bare surface energies, as means over Wulff shapes, against 17 measured on oxides, nearly all by calorimetry on powders: 28% off on average (our mark is 25%), and 7 are too large in size; the changes between them are 79% off (mark 50%), and 37 of 49 go the right way. This missed our marks. The measurements disagree too: monoclinic ZrO2 has 3.45 J/m² by its heat of solution (Radha et al., 2009), and 1.93 by that of adsorbing water (Drazin and Castro, 2015).", "r²SCAN+rVV10's shifts of the outer atoms, against 18 from diffraction on TiO2, Al2O3, MgO and ZnO: 64% off on average (our mark is 40%), and 12 are too large in size; 16 of 18 have the right sign. This missed our marks.", "The crystals' ionisation energies in HSE06, one-shot or self-consistent, against 9 from photoemission on oxides and GaN: 7% off on average (our mark is 10%), and 3 are too large in size; the changes between them are 71% off (mark 50%), and 24 of 27 go the right way. This missed our marks.", "A search with twice the effort, from another seed, found a lower form, by over 0.02 J/m², in 0 of 40 bare films that keep their phase. The largest gain was 0.00 J/m², or 0% of their mean surface energy.", "The records give the forms so found, but a film with no such start may have missed as much.", "In PBEsol, Quantum ESPRESSO's energies for each area differ from VASP's by 1.1% on average, in 82 of our bare films.", "On average over the 12 of our bare MgO films that had both, one-shot HSE06 differs from self-consistent HSE06 by 0.3% in the energy for each area, +0.18 eV (+3.1%) in the ionisation energy and +0.05 eV (+1.3%) in the gap."], "thickness_at_the_crystal's_density_nm": 1.48, "r²SCAN+rVV10_phase": "Of the 36 bonds that its middle has as cut, it has broken 0, and it has made 0 new. As vectors they lie 0.02 Å from the crystal's. The coordination there is 6.0. So it keeps its phase.", "energies": {"about": "The film's energy over that of its crystal, for the area of its two faces, so it's their mean.", "surface_energy_J_per_m2": {"r²SCAN+rVV10": 2.704, "r²SCAN": 2.518, "PBEsol": 2.365, "LDA": 2.55, "one-shot HSE06": 2.41, "PBEsol in Quantum ESPRESSO": 2.343, "spread_as_percent_of_the_main_value": 13}, "the_compound's_usual_phase": "rock salt (Fm-3m)", "the_film's_energy_over_that_phase's_crystal_meV_per_cation": {"r²SCAN+rVV10": 418.4, "r²SCAN": 389.7, "PBEsol": 365.9, "LDA": 394.6, "one-shot HSE06": 372.9}}, "r²SCAN+rVV10_stress": {"about": "The film's stress beyond its crystal's, as the mean of its two faces. It's positive where a face would shrink, and x is along the cell's first axis.", "surface_stress_N_per_m": {"xx": -4.73, "yy": 6.98, "xy": 0.0}}, "levels_eV": {"the_top's_vacuum_over_the_bottom's": {"r²SCAN+rVV10": 0.0, "r²SCAN": 0.0, "PBEsol": 0.0, "LDA": 0.0}, "about_the_edges": "Against the vacuum beside each face. The film's own edges are its last filled and first empty levels, wherever in the film they lie. The crystal's edges are those of the bulk, placed by the mean potential at the middle layers' cations, so they leave out surface states and confinement.", "the_film's_own_edges": {"r²SCAN+rVV10": {"top": {"ionisation_energy": 4.86, "electron_affinity": 2.2}, "bottom": {"ionisation_energy": 4.86, "electron_affinity": 2.2}, "gap": 2.66}, "one-shot HSE06": {"top": {"ionisation_energy": 5.7, "electron_affinity": 2.11}, "bottom": {"ionisation_energy": 5.7, "electron_affinity": 2.11}, "gap": 3.59}}, "the_crystal's_edges": {"r²SCAN+rVV10": {"top": {"ionisation_energy": 5.81, "electron_affinity": 0.06}, "bottom": {"ionisation_energy": 5.81, "electron_affinity": 0.06}, "gap": 5.75}, "one-shot HSE06": {"top": {"ionisation_energy": 6.59, "electron_affinity": -0.01}, "bottom": {"ionisation_energy": 6.59, "electron_affinity": -0.01}, "gap": 6.6}}}, "r²SCAN+rVV10_structure": {"about": "Coordinations are Hoppe's effective ones, with their weighted bond lengths. An anion's charge is Bader's, with its hydrogens'. A face's anions are those down to 1.2 Å under its outer layer of cations.", "space_group_within_0.05_A": "Pmmn", "its_cut_leaves_two_like_faces": true, "the_crystal": {"coordination": 6.0, "bond_A": 2.093, "bader_charge_e": 1.67, "anions": ["1 O on 6 cations at 2.09 Å, -1.67 e"]}, "layers_of_cations_from_the_top": {"coordination": [3.9, 5.9, 6.0, 6.0, 6.0, 6.0, 6.0, 6.0, 5.9, 3.9], "bond_A": [2.039, 2.077, 2.096, 2.093, 2.094, 2.094, 2.093, 2.096, 2.077, 2.039], "bader_charge_e": [1.65, 1.66, 1.67, 1.67, 1.67, 1.67, 1.67, 1.67, 1.66, 1.65]}, "spacings_between_them_A": [1.283, 1.578, 1.445, 1.499, 1.47, 1.499, 1.445, 1.578, 1.283], "their_changes_from_the_crystal's_percent": [-13.3, 6.6, -2.4, 1.3, -0.7, 1.3, -2.4, 6.6, -13.3], "each_face's_anions_and_any_foreign_ones_inside": {"top": ["1 O on 4 cations at 2.06 Å, -1.64 e"], "bottom": ["1 O on 4 cations at 2.06 Å, -1.64 e"]}, "cell_A": [[2.961, 0.0, 0.0], [0.0, 4.187, 0.0], [0.0, 0.0, 27.2]], "fractional_positions": {"O": "0.9997 0.5001 0.7436; 0.4997 0.0001 0.6912; 0.9997 0.5001 0.6360; 0.4997 0.0001 0.5817; 0.9998 0.5001 0.5272; 0.4998 0.0001 0.4728; 0.9999 0.5002 0.4183; 0.4999 0.0002 0.3640; 0.0000 0.5002 0.3088; 0.4999 0.0002 0.2564", "Mg": "0.9997 0.0001 0.7404; 0.4997 0.5001 0.6933; 0.9996 0.0001 0.6353; 0.4998 0.5001 0.5821; 0.9998 0.0001 0.5270; 0.4998 0.5001 0.4730; 0.9999 0.0002 0.4179; 0.5000 0.5002 0.3647; 0.0000 0.0002 0.3067; 0.5000 0.5002 0.2596"}}, "run_times": ["a search of the faces with the learned potential PET-MAD, 2 runs (20 atoms): 69 to 76 s each on 16 vCPUs (AMD EPYC).", "a film's PBEsol single point in Quantum ESPRESSO (20 atoms): 116 s on 16 vCPUs (AMD EPYC).", "a crystal's PBEsol single point in Quantum ESPRESSO (2 atoms): 17 s on 8 vCPUs (AMD EPYC)."]}